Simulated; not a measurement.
{"material": "amorphous In₅₉Ge₂₂W₁₉ oxide", "family": "amorphous oxide semiconductors", "design": {"base": "In", "second": "W", "second_percent": 19, "third": "Ge", "third_percent": 22, "fourth": null, "fourth_percent": 0}, "nominal_atomic_percent": {"Ge": 7.6, "In": 20.38, "O": 65.46, "W": 6.56}, "method": "One cell of this glass, which learned potentials quenched from the melt and DFT then relaxed. One cell's values scatter about the glass's. Springs kept the hot anions from pairing. So fast a quench leaves more disorder than a real glass has, and the composition may really crystallise or unmix. VASP then calculated the cells in r²SCAN+rVV10 at one k-point, without spin. A cell counts as relaxed if no force is over 0.15 eV/Å. A learned potential proposes how the ions follow a strain or a field, and directions in which it slides are pinned. That can leave one cell's modulus a fifth too high. The moduli are Voigt's averages, an upper bound. Neighbours are counted within 1.32 times the cation's usual distance to its three nearest anions, and their means are over the cations. The mean bond length averages each kind of bond's median. The formation energy is from the elements' crystals and molecules, whose runs had their own cutoff and k-meshes, with no correction. The electrons' responses are plain r²SCAN's. The spectrum is of independent electrons on a finer mesh, with the empty bands raised by HSE06's shift. Tauc's line is fitted where α is 30,000 to 200,000 per cm, and no gap is given where it ends well below the cells' lowest transitions. The index is at 633 nm, from ε∞ in a finite field, with that spectrum's dispersion.", "check_against_measurements": {"summary": "Against measurements on dense films and bulk glasses of oxides and oxynitrides, this method's mean error, and its root-mean-square error in a change, were: density 1% low and 5% (45 cases); Young's modulus 18% low and 21% (29 cases); index 1% high and 3% (34 cases); dielectric constant κ 3% low and 37% (76 cases); Tauc gap 13% low and 23% (31 cases, and 1 with no value). Over amorphous materials of all sorts, they were 1% high and 2% for 50 bond lengths, and 1% high and 13% for 53 coordination numbers. No formation energy or thermal conductivity was compared.", "properties": {"density": {"bar": "met", "least_change_taken_as_resolved": "12%"}, "Young's modulus": {"bar": "missed, with an error in a change of 21% (23% among films), against a bar of 11% and 64% for predicting no change", "least_change_taken_as_resolved": "26%"}, "refractive index": {"bar": "missed, with an error in a change of 4.1% among films, against a bar of 3.5% and 19% for predicting no change", "least_change_taken_as_resolved": "7%"}, "dielectric constant κ": {"bar": "missed, with an error in a change of 37% (45% among films), against a bar of 15% and 90% for predicting no change", "least_change_taken_as_resolved": "57%"}, "mean bond length": {"bar": "missed, with an error in a change of 2.7% among films, against a bar of 2% and 22% for predicting no change", "least_change_taken_as_resolved": "4%"}, "mean coordination number": {"bar": "missed, with an error in a change of 13% (15% among films), against a bar of 10% and 69% for predicting no change", "least_change_taken_as_resolved": "17%"}}}, "atoms_in_the_cell": {"Ge": 7, "In": 20, "O": 65, "W": 7}, "density_g_per_cm3": 6.328, "youngs_modulus_gpa": 93.46, "mean_coordination": 5.206, "mean_bond_length_angstrom": 2.03, "formation_energy_ev_per_atom": -1.923, "static_dielectric_constant": 11.858, "refractive_index": 1.986, "tauc_gap_ev": 3.565, "bulk_modulus_gpa": 80.939, "shear_modulus_gpa": 35.738, "electronic_dielectric_constant": 3.78, "hse06_gap_between_levels_at_gamma_ev": 2.983, "failures": [], "structure_from_the_learned_potential": {"cubic_cell_side_angstrom": 11.093, "positions_angstrom": {"Ge": [[7.574, 0.211, 8.12], [2.317, 9.656, 9.43], [2.289, 7.15, 6.093], [7.084, 9.677, 2.557], [0.165, 9.024, 4.94], [9.9, 6.272, 0.344], [10.147, 2.58, 4.331]], "In": [[0.205, 7.232, 8.917], [4.131, 7.745, 2.106], [10.701, 0.118, 8.994], [0.854, 9.014, 1.257], [5.805, 1.528, 1.877], [8.016, 3.209, 6.844], [5.1, 8.785, 7.576], [8.714, 11.05, 4.667], [6.52, 3.153, 9.466], [8.848, 9.384, 10.676], [8.398, 4.5, 2.13], [5.608, 10.669, 10.488], [1.01, 0.935, 6.311], [7.008, 7.359, 4.594], [2.806, 1.041, 0.561], [0.894, 6.421, 3.011], [8.597, 8.452, 7.465], [10.527, 3.436, 9.028], [4.947, 5.403, 7.245], [2.206, 4.176, 4.949]], "O": [[7.175, 9.713, 0.794], [6.724, 4.551, 7.756], [7.013, 5.718, 3.224], [2.681, 4.818, 0.184], [9.351, 2.785, 1.14], [10.152, 10.693, 0.939], [10.697, 5.536, 10.077], [7.213, 0.283, 3.004], [2.867, 1.742, 9.724], [1.132, 1.654, 1.68], [2.228, 0.328, 4.746], [1.779, 8.794, 5.641], [6.708, 1.64, 7.738], [8.275, 9.106, 3.758], [1.436, 10.526, 8.201], [3.739, 7.254, 7.044], [1.861, 8.02, 9.733], [4.464, 3.736, 8.858], [4.489, 11.016, 1.072], [8.499, 6.051, 5.437], [0.693, 2.676, 4.995], [0.154, 5.591, 4.78], [10.091, 8.038, 5.784], [10.1, 9.126, 8.903], [10.37, 5.664, 1.894], [0.928, 6.503, 7.043], [6.79, 8.064, 6.54], [10.823, 1.671, 7.714], [1.41, 3.895, 8.753], [6.507, 3.412, 2.462], [6.215, 1.576, 10.842], [10.755, 10.652, 5.268], [8.349, 10.496, 6.762], [10.937, 1.68, 10.478], [4.46, 5.635, 2.215], [3.158, 4.375, 6.763], [4.094, 3.709, 3.903], [8.172, 5.94, 0.487], [6.112, 4.891, 10.668], [5.505, 6.872, 8.877], [10.058, 1.223, 3.146], [0.221, 8.524, 3.243], [9.01, 1.858, 5.503], [4.045, 9.768, 9.227], [8.573, 3.086, 8.957], [2.566, 6.33, 4.565], [6.512, 9.998, 8.72], [9.576, 6.643, 7.848], [10.316, 8.006, 0.325], [10.019, 4.232, 6.849], [2.133, 7.399, 1.603], [1.798, 4.417, 2.767], [5.453, 7.576, 0.427], [4.551, 9.959, 5.869], [5.439, 5.85, 5.132], [5.822, 8.558, 3.136], [3.257, 9.409, 3.124], [3.918, 2.659, 1.405], [1.773, 10.366, 11.03], [7.835, 7.723, 9.772], [8.634, 0.159, 9.552], [6.583, 3.388, 5.186], [9.369, 3.993, 3.844], [2.805, 1.813, 7.017], [4.708, 0.766, 3.682]], "W": [[3.28, 4.347, 1.709], [2.893, 2.973, 8.378], [3.734, 10.586, 4.401], [10.092, 5.902, 6.158], [6.448, 6.626, 10.398], [10.505, 1.408, 1.188], [5.792, 4.391, 4.003]]}}, "structure_relaxed_by_dft": {"cubic_cell_side_angstrom": 11.043, "positions_angstrom": {"Ge": [[7.586, 0.238, 8.106], [2.33, 9.583, 9.326], [2.3, 7.121, 6.047], [7.013, 9.64, 2.567], [0.148, 8.978, 4.933], [9.868, 6.231, 0.346], [10.074, 2.58, 4.339]], "In": [[0.251, 7.16, 8.901], [4.074, 7.711, 2.078], [10.711, 0.099, 8.996], [0.868, 9.017, 1.307], [5.765, 1.516, 1.877], [7.979, 3.225, 6.835], [5.093, 8.778, 7.534], [8.649, 10.99, 4.683], [6.502, 3.158, 9.461], [8.845, 9.34, 10.663], [8.345, 4.488, 2.126], [5.618, 10.604, 10.442], [0.998, 0.927, 6.298], [6.975, 7.333, 4.58], [2.783, 1.007, 0.524], [0.881, 6.38, 2.991], [8.545, 8.393, 7.518], [10.496, 3.402, 9.021], [4.959, 5.413, 7.221], [2.186, 4.153, 4.922]], "O": [[7.161, 9.685, 0.81], [6.751, 4.609, 7.763], [6.967, 5.722, 3.187], [2.67, 4.773, 0.119], [9.349, 2.816, 1.136], [10.131, 10.629, 0.972], [10.692, 5.46, 10.063], [7.179, 0.297, 3.021], [2.821, 1.754, 9.654], [1.154, 1.624, 1.715], [2.187, 0.331, 4.706], [1.787, 8.769, 5.587], [6.68, 1.649, 7.718], [8.212, 9.037, 3.747], [1.452, 10.459, 8.09], [3.743, 7.24, 7.003], [1.977, 7.917, 9.582], [4.479, 3.713, 8.793], [4.458, 10.93, 1.042], [8.45, 6.018, 5.44], [0.679, 2.66, 4.978], [0.159, 5.533, 4.755], [10.039, 7.993, 5.797], [10.116, 9.073, 8.892], [10.276, 5.639, 1.921], [0.936, 6.47, 6.993], [6.766, 8.022, 6.526], [10.758, 1.653, 7.705], [1.406, 3.924, 8.642], [6.466, 3.409, 2.45], [6.209, 1.564, 10.815], [10.692, 10.613, 5.234], [8.334, 10.431, 6.755], [10.925, 1.668, 10.456], [4.42, 5.611, 2.2], [3.178, 4.385, 6.717], [4.046, 3.677, 3.868], [8.128, 5.919, 0.446], [6.033, 4.883, 10.655], [5.479, 6.873, 8.851], [9.989, 1.225, 3.143], [0.179, 8.463, 3.238], [8.945, 1.847, 5.515], [4.054, 9.774, 9.157], [8.536, 3.088, 8.97], [2.571, 6.313, 4.505], [6.524, 9.958, 8.68], [9.555, 6.584, 7.855], [10.319, 7.951, 0.326], [9.989, 4.194, 6.838], [2.088, 7.33, 1.538], [1.761, 4.384, 2.712], [5.455, 7.588, 0.44], [4.497, 9.858, 5.783], [5.397, 5.85, 5.093], [5.707, 8.575, 3.16], [3.103, 9.379, 3.004], [3.893, 2.623, 1.377], [1.726, 10.295, 10.91], [7.815, 7.723, 9.709], [8.635, 0.163, 9.546], [6.501, 3.388, 5.197], [9.254, 3.976, 3.87], [2.804, 1.828, 6.939], [4.66, 0.721, 3.629]], "W": [[3.252, 4.317, 1.66], [2.891, 2.985, 8.307], [3.66, 10.497, 4.329], [10.056, 5.871, 6.148], [6.432, 6.606, 10.364], [10.469, 1.407, 1.218], [5.739, 4.382, 3.978]]}}, "run_times": ["melt and quench on the learned potential PET-MAD-S 1.6 (with VASP's single points, to correct its pressure), 6 runs (98 to 99 atoms): 2,543 to 3,236 s each on 16 vCPUs (AMD EPYC, Intel Xeon).", "r²SCAN+rVV10 relaxation in VASP, 6 runs (98 to 99 atoms): 1,520 to 6,391 s each on 16 vCPUs (AMD EPYC).", "r²SCAN response to a field in VASP, 4 runs (98 to 99 atoms): 2,272 to 3,803 s each on 16 vCPUs (AMD EPYC).", "r²SCAN+rVV10 force constants in VASP, 4 runs (98 to 99 atoms): 1,505 to 1,710 s each on 16 vCPUs (AMD EPYC).", "r²SCAN+rVV10 elastic constants in VASP, 6 runs (98 to 99 atoms): 2,605 to 4,091 s each on 16 vCPUs (AMD EPYC, Intel Xeon).", "HSE06 levels in VASP, 4 runs (98 to 99 atoms): 246 to 360 s each on 16 vCPUs (AMD EPYC).", "r²SCAN optical spectrum in VASP, 4 runs (98 to 99 atoms): 1,943 to 2,441 s each on 16 vCPUs (AMD EPYC)."]}